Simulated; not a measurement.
{"formula": "CaIn2SnBr6", "space_group": "R3", "property": "orbital make-up of the electronic states", "method": {"name": "r²SCAN+rVV10, with Löwdin's projections of the states", "program": "our DFT code", "known_error": "In our tests on 61 crystals, our DFT code and VASP agreed within 0.05 eV on a centre and 1 point on a share nine times in ten, but another choice of orbitals often changes a share by 10 to 60% of itself, and typically moves a centre by 0.1 eV, or by 0.3 for an early metal's d and 0.7 for a metal's p."}, "notes": ["Our DFT code projects the states on free atoms' orbitals, made orthogonal by Löwdin's method, and our own script averages over energy, so counts and shares are approximate.", "A shell's centre is the mean energy of the middle 80% of its filled states, over all its element's atoms, and its marks are the means around their 10% and 90% points. Its count includes its share of the bonds, so a formally empty shell has one too.", "Energies are from the valence-band top, and states are counted down to −17 eV. A shell may have gaps between its marks, so its centre is a mean and needn't be a level. Weight in a distant band can pull a mark far out, and the centre too.", "The shares of the highest filled and the lowest empty state are means over any states that are degenerate with them. Those within 0.3 eV can differ, since a flatter band nearby can outweigh that state.", "The rest of the states lies in shells that aren't named, such as most elements' outer s, or in no orbital, as between the atoms. Most metals' empty p shells aren't projected on, so their neighbours' counts and shares take in part of that weight.", "The empty d shell of Ca is projected on for the shares, and not for the counts.", "The d shell of Ca is wide enough to take in part of the neighbours' states, so its weight in the filled states can be too high.", "These states are calculated without spin–orbit coupling, which would split Br 4p, In 5p and Sn 5p.", "The remaining notes are on the crystal's structure and ground state.", "The gap of a halide in r²SCAN+rVV10 is typically 25 to 35% too narrow, by our tests."], "structure": {"cell": {"a": 7.993, "c": 18.933}, "sites": [["Ca", "3a", 0, 0, 0], ["In", "3a", 0, 0, 0.2225], ["In", "3a", 0, 0, 0.7217], ["Sn", "3a", 0, 0, 0.4995], ["Br", "9b", 0.0137, 0.5991, 0.2609], ["Br", "9b", 0.0304, 0.4143, 0.7621]], "relaxed_in": "r²SCAN+rVV10", "starting_structure": "a calculated one from the Alexandria database"}, "values": {"filled_shells": {"In 5s": {"electrons_per_atom": 2.0, "centre_eV": -2.25, "lower_mark_eV": -4.2, "upper_mark_eV": -0.3}, "In 5p": {"electrons_per_atom": 0.8, "centre_eV": null, "lower_mark_eV": null, "upper_mark_eV": -1.5}, "Sn 5s": {"electrons_per_atom": 2.0, "centre_eV": -4.95, "lower_mark_eV": -7.2, "upper_mark_eV": -0.4}, "Sn 5p": {"electrons_per_atom": 1.4, "centre_eV": null, "lower_mark_eV": null, "upper_mark_eV": -2.5}, "Br 4p": {"electrons_per_atom": 5.5, "centre_eV": -2.32, "lower_mark_eV": -3.8, "upper_mark_eV": -1.0}}, "shares_within_0.3_eV_of_the_valence_band_top_percent": {"Br 4p": 57, "In 5s": 29, "Sn 5s": 10, "Ca 3d": 1, "In 5p": 1, "the rest": 1}, "shares_within_0.3_eV_of_the_conduction_band_bottom_percent": {"Sn 5p": 43, "In 5p": 30, "Br 4p": 9, "Ca 3d": 5, "In 5s": 1, "the rest": 13}, "shares_of_the_highest_filled_state_percent": {"Br 4p": 59, "In 5s": 24, "Sn 5s": 15, "In 5p": 1, "the rest": 2}, "shares_of_the_lowest_empty_state_percent": {"Sn 5p": 42, "In 5p": 33, "Br 4p": 8, "In 5s": 2, "Ca 3d": 1, "the rest": 13}}, "ground_state": {"method": "r²SCAN+rVV10", "program": "our DFT code", "energy_above_hull_meV_per_atom": 60, "magnetic_order": "none"}, "notes_on_the_results": {"notes": ["Part of In 5p lies far down, among the s bands, which pull its lower mark down to −14.5 eV, and can pull its centre too, which comes out at −4.13 eV, so neither is given as a value.", "Part of Sn 5p lies far down, among the s bands, which pull its lower mark down to −14.5 eV, and can pull its centre too, which comes out at −4.62 eV, so neither is given as a value."]}, "run_times": {"this_property": ["Our DFT code, r²SCAN+rVV10 single point with density of states, 2 runs (10 atoms, 4×4×4 k-mesh, 9×9×9 k-mesh for the density of states): 57 to 63 s each on 16 vCPUs (Intel Xeon).", "Of these, the runs added for the analysis of the shells (methods run: r²SCAN+rVV10) used 15 vCPU-minutes.", "Of these, the runs added for the analysis of the band edges (methods run: r²SCAN+rVV10) used 17 vCPU-minutes.", "A calculation may also rest on runs that weren't added for it."]}}